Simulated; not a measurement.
{"formula": "Y5MgAu6", "space_group": "Immm", "property": "orbital make-up of the electronic states", "method": {"name": "r²SCAN, with Löwdin's projections of the states", "program": "our DFT code", "known_error": "In our tests on 61 crystals, our DFT code and VASP agreed within 0.05 eV on a centre and 1 point on a share nine times in ten, but another choice of orbitals often changes a share by 10 to 60% of itself, and typically moves a centre by 0.1 eV, or by 0.3 for an early metal's d and 0.7 for a metal's p."}, "notes": ["Our DFT code projects the states on free atoms' orbitals, made orthogonal by Löwdin's method, and our own script averages over energy, so counts and shares are approximate.", "A shell's centre is the mean energy of the middle 80% of its filled states, over all its element's atoms, and its marks are the means around their 10% and 90% points. Its count includes its share of the bonds, so a formally empty shell has one too.", "Energies are from the Fermi level, and states are counted down to −12 eV, or −17 for Y 4d. A shell may have gaps between its marks, so its centre is a mean and needn't be a level. Weight in a distant band can pull a mark far out, and the centre too.", "Densities of states are of both spins, and are converged to about 5%, except beside narrow peaks and in dips. Those at the Fermi level are averaged over about 0.1 eV, so beside a steep edge they take in its tail.", "The rest of the states lies in shells that aren't named, such as most elements' outer s, or in no orbital, as between the atoms. Most metals' empty p shells aren't projected on, so their neighbours' counts and shares take in part of that weight.", "The d shell of Y is wide enough to take in part of the neighbours' states, so its weight in the filled states and at the Fermi level can be too high.", "These states are calculated without spin–orbit coupling, which would split Au 5d."], "structure": {"cell": {"a": 5.02, "b": 7.097, "c": 15.032}, "sites": [["Y", "2a", 0, 0, 0], ["Y", "4i", 0, 0, 0.3403], ["Y", "4j", 0.5, 0, 0.1704], ["Mg", "2d", 0.5, 0, 0.5], ["Au", "4h", 0, 0.2594, 0.5], ["Au", "8l", 0, 0.2499, 0.1662]], "relaxed_in": "r²SCAN", "starting_structure": "a calculated one from the Alexandria database"}, "values": {"filled_shells": {"Y 4d": {"electrons_per_atom": 2.2, "centre_eV": -2.69, "lower_mark_eV": -5.7, "upper_mark_eV": -0.3}, "Au 5d": {"electrons_per_atom": 9.6, "centre_eV": -5.02, "lower_mark_eV": -5.7, "upper_mark_eV": -4.1}}, "states_at_the_fermi_level_per_eV_per_atom": 0.55, "mean_states_per_eV_per_atom_in_ranges_from_the_fermi_level": {"−1.5 to 0 eV": 0.51, "−0.3 to 0 eV": 0.55, "0 to 0.3 eV": 0.54, "0 to 1.5 eV": 0.7}, "shares_at_the_fermi_level_percent": {"Y 4d": 55, "Au 5d": 7, "the rest": 37}, "states_at_the_fermi_level_per_eV_per_atom_of_its_element": {"Y 4d": 0.73, "Au 5d": 0.078}}, "ground_state": {"method": "r²SCAN", "program": "our DFT code", "energy_above_hull_meV_per_atom": 45, "magnetic_order": "none"}, "notes_on_the_results": {"notes": ["Within 1.5 eV of the Fermi level the density of states, per eV and atom and averaged over about 0.1 eV, is highest (1.03) at +0.90 eV. It stays above half of that from +0.38 to +1.48 eV. Within 1.5 eV of the Fermi level it is lowest (0.24) at the lower end of that range."]}, "run_times": {"this_property": ["Our DFT code, r²SCAN single point with density of states (12 atoms, 8×8×8 k-mesh, 14×14×14 k-mesh for the density of states): 70 s on 16 vCPUs (AMD EPYC)."]}}